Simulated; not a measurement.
{"formula": "CuInAl4S8", "space_group": "R3m", "property": "spin–orbit splittings at the band edges", "method": {"name": "r²SCAN with spin–orbit coupling", "program": "dft", "known_error": "In our tests on 11 semiconductors with no atom heavier than tellurium, r²SCAN's split-off energies were typically 5% under the measured ones (in Carrier and Wei, arXiv:cond-mat/0403409), while its gaps are usually too narrow, and its spin splittings have had only one test against measurement (Sakano et al., arXiv:1205.3005)."}, "notes": ["The bands, and so the gap, were made self-consistent with spin–orbit coupling, with no atom moved.", "Coordinates of k are in the reciprocal axes of the conventional cell.", "The remaining notes are on the crystal's structure and ground state.", "r²SCAN puts Cu's and Ag's filled d levels too high, so such a compound's gap is typically 0.6 to 1.1 eV too narrow, and can close."], "values": {"r²SCAN_gap_without_the_coupling_eV": 1.32, "r²SCAN_gap_with_the_coupling_eV": 1.31, "valence_top_at": "near k = (0.17, 0, 0.6)", "conduction_bottom_at": "Γ", "valence_spin_splitting_meV": 11, "conduction_spin_splitting_meV": 0, "conduction_spin_splitting_coefficient_α_eV_Å": "under 0.05"}, "structure": {"cell": {"a": 7.128, "c": 17.661}, "sites": [["Cu", "3a", 0, 0, 0], ["In", "3a", 0, 0, 0.3699], ["Al", "3a", 0, 0, 0.7504], ["Al", "9b", 0.1571, 0.8429, 0.21], ["S", "3a", 0, 0, 0.1311], ["S", "3a", 0, 0, 0.6179], ["S", "9b", 0.1605, 0.8395, 0.4658], ["S", "9b", 0.1705, 0.8295, 0.9499]], "relaxed_in": "r²SCAN", "starting_structure": "a calculated one from the Materials Project"}, "ground_state": {"method": "r²SCAN", "program": "dft", "energy_above_hull_meV_per_atom": 29, "magnetic_order": "none"}, "notes_on_the_results": {"notes": ["Without the coupling, neither edge is a threefold level that lies clear of the other bands, so no split-off energy is given.", "Spins at the valence edge: the band's two branches lie 11 meV apart. The edge is a valley away from the k-points at which time reversal makes them meet, so it has no linear coefficient.", "Spins at the conduction edge: the band's two branches lie within 1 meV of each other. Near Γ they have no splitting that is linear in k, or one with a coefficient under 0.05 eV Å."]}, "run_times": {"this_property": ["r²SCAN+SOC single point with band energies (14 atoms, 50 k-points, with a search for the band edges over many further k-points): 51 s on 16 vCPUs (AMD EPYC)."]}}